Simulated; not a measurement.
{"material": "amorphous SiO₂/largely crystalline HfO₂ with an oxide layer of 50% Nb and 50% Sc, at 10.9×10¹⁴ cations/cm²", "family": "thinner and thicker dipole layers between amorphous silica and largely crystalline hafnia", "design": {"dopant": "Nb", "codopant": "Sc", "share": 50, "cations": 12}, "added_cations_1e14_per_cm2": {"Nb": 5.44, "Sc": 5.44}, "method": "Learned potentials made this structure. NEP89 quenched the two films, and PET-MAD relaxed them, and then, with every mass set to 25 u, melted the middle of the stack at 5000 K, held it at 3200 K for 4.5 ps, cooled it to 1400 K in 9 ps and then to 100 K, and relaxed it. r²SCAN at 500 eV (PAW, Γ point, dipole correction) then relaxed it for up to 12 steps, towards 0.12 eV/Å. Atoms tagged 0 stayed where the potentials put them, and those tagged 2 moved as one body. The undoped stacks' and crystalline oxides' values were calculated beforehand in the DFT code, with the same PAW files. A threshold shift is the vacuum step of a blank, which is the same stack with a layer of HfO₂, less this stack's. The blank's layer has as many cations as this one. What HSE06 adds to the blank is taken from a blank with eight. No cell was tested for whether bonds still join the silica to the hafnia.", "check_against_measurements": "At this dose the method failed its check. With La, Al and Y, mean shifts from the blank were 0.37 V off, where predicting no shift gives 0.29, though the three came out in the measured order. From the stack with no layer, which wasn't the check's zero, they were 0.20 V off. The measured values were interpolated or scaled from other doses, and the other elements and quantities are unchecked at this one. No measured shift was compared for Nb. Measured with Sc alone, in other stacks: −0.05 V for a whole film of its oxide, with fixed charge taken out (Adachi et al., ECS Transactions 11(4), 157, 2007).", "limits": "There is no silicon channel, gate metal or fixed charge, and the layer was put at the interface by hand. The potentials have no explicit long-range electrostatics. PET-MAD's energies favour large dipoles more than r²SCAN's do, so it probably exaggerates differences between layers. The slab's free faces can set its gap. The melt's height is fixed by an assumed volume for each oxide, which the added thickness mostly repeats.", "note": "This is one small glass. Its step scatters from glass to glass by 0.6 to 1.2 V, depending on the layer, so only the mean of many is a prediction. A state's shares are as the DFT code divides it among the atoms, and another division would give other shares.", "zero_of_the_shifts": "The blank only adds HfO₂ to HfO₂, which should shift nothing, yet its vacuum step lies 0.41 ± 0.05 V from that of the stack with no layer, for an unknown cause. So the zero of these shifts is unsure by about that much, and those from the blank were mostly more negative than the measured ones. This layer's mean shift is negative from the blank and positive from the stack with no layer, so the calculation doesn't show which way it moves a threshold.", "threshold_shift_of_all_cells_V": {"mean": -0.199, "standard_error": 0.065, "cells": 128, "mean_from_the_stack_with_no_layer": 0.211}, "r2SCAN": {"vacuum_step_hafnia_less_silica_eV": -0.608, "slab_gap_eV": 3.096, "highest_filled_state_shares": {"O": 0.96, "Si": 0.0, "Hf": 0.04, "Nb": 0.0, "Sc": 0.0}, "lowest_empty_state_shares": {"O": 0.32, "Si": 0.04, "Hf": 0.0, "Nb": 0.64, "Sc": 0.0}, "threshold_shift_V": -1.269, "largest_force_left_eV_per_angstrom": 0.216, "dopants": {"Nb": {"effective_coordination_number": 4.59, "oxygen_bond_angstrom": 1.918, "share_of_its_oxygens_on_Si": 0.24, "share_of_its_oxygens_on_Hf": 0.45}, "Sc": {"effective_coordination_number": 4.87, "oxygen_bond_angstrom": 2.054, "share_of_its_oxygens_on_Si": 0.27, "share_of_its_oxygens_on_Hf": 0.42}}, "Si_O_Si_bridges": 42, "oxygens_on_one_Si": 12, "O_O_bonds": 0}, "structure_from_the_learned_potentials": {"cell_angstrom": [10.5, 10.5, 31.0], "elements": "O O O O O O Si O O O O Si O Si O O O O O O Si Si O O O Si O O Si Si O O Si O O O Si Si O O O Si O Si O Si O O O O O Si Si Si O O Si Si O Si O Si O Si O O O Si O O O Si O O O Hf O O O Hf Hf Hf O O O Hf Hf O O O O O O O O O O O Hf O O Hf O Hf O Hf O O Hf Hf O O Hf O O Hf Hf Hf O O O O O Hf Hf Hf O O O O O O Hf O O O Hf Hf O O Hf Hf O O O O O O Nb O O Sc O Nb O O O Sc Nb O Nb O O O O Sc Nb Sc O O Sc O O O O Nb O O Sc O", "tags": "100011010110110101000100011010111101001101001011100110001101101100100010121122221211212212122221111112212112212121122112222121111212211211122212111111111111111111111111111111111111", "positions_angstrom": [[10.412, 5.268, 12.856], [0.661, 9.747, 8.37], [6.392, 0.08, 6.106], [7.056, 6.276, 7.995], [6.639, 1.95, 11.042], [6.63, 4.385, 9.942], [3.548, 4.322, 8.617], [2.871, 9.906, 14.896], [1.014, 5.761, 5.748], [1.671, 9.447, 10.903], [5.822, 8.509, 13.412], [2.032, 4.522, 6.046], [2.741, 7.231, 11.241], [6.548, 9.415, 10.152], [0.21, 8.219, 6.252], [8.758, 2.089, 9.652], [8.786, 9.761, 7.095], [3.758, 5.323, 9.861], [6.623, 9.384, 8.52], [3.448, 2.837, 9.265], [7.683, 5.137, 8.926], [6.213, 7.364, 12.319], [4.848, 4.446, 7.648], [6.923, 8.059, 6.17], [3.56, 4.6, 5.395], [10.32, 6.198, 9.738], [5.019, 6.253, 12.081], [0.083, 6.417, 8.159], [1.533, 10.347, 9.596], [8.781, 2.547, 8.12], [6.622, 7.937, 10.86], [6.911, 5.097, 17.897], [9.75, 1.266, 13.532], [2.622, 4.883, 12.284], [0.452, 0.403, 5.992], [0.831, 3.022, 12.043], [10.4, 6.648, 6.549], [6.131, 1.59, 6.673], [0.786, 5.016, 10.335], [10.006, 0.739, 16.963], [1.228, 3.154, 5.598], [1.024, 4.577, 11.876], [7.602, 1.926, 7.232], [0.953, 1.858, 6.559], [0.128, 7.456, 10.691], [5.069, 4.354, 6.041], [8.766, 5.796, 9.957], [5.314, 10.158, 10.84], [4.973, 3.425, 11.996], [2.431, 1.623, 7.168], [10.278, 2.245, 7.613], [1.39, 1.524, 11.783], [8.123, 1.25, 10.856], [3.51, 1.493, 8.36], [5.62, 2.829, 5.721], [5.017, 1.381, 7.826], [5.991, 8.628, 15.059], [6.413, 3.565, 11.328], [8.871, 6.285, 6.062], [3.603, 5.902, 11.357], [0.896, 1.19, 10.258], [7.275, 6.494, 6.404], [7.536, 6.608, 12.952], [1.373, 8.032, 11.58], [2.263, 4.556, 7.658], [8.531, 4.134, 7.988], [7.946, 10.195, 10.558], [10.399, 9.663, 6.925], [6.222, 5.468, 5.649], [3.064, 0.186, 9.169], [1.109, 8.056, 13.146], [7.186, 9.444, 6.985], [4.074, 7.0, 18.093], [4.058, 10.28, 25.593], [2.449, 4.331, 20.456], [9.258, 0.155, 21.451], [9.294, 2.634, 23.592], [7.554, 7.84, 25.548], [7.56, 10.283, 25.596], [5.805, 3.881, 25.176], [3.884, 5.501, 19.627], [7.557, 1.223, 24.071], [0.638, 0.649, 12.937], [5.208, 6.577, 20.751], [4.056, 2.587, 25.543], [9.405, 7.497, 21.198], [4.06, 6.468, 24.07], [9.307, 0.104, 23.782], [5.431, 9.302, 19.469], [4.055, 5.031, 25.601], [7.891, 6.366, 22.012], [2.3, 2.627, 23.59], [0.56, 5.027, 25.605], [9.302, 7.881, 23.59], [5.809, 0.104, 23.778], [5.077, 3.763, 19.897], [4.927, 1.786, 16.982], [7.258, 3.725, 21.49], [2.05, 2.485, 21.387], [7.66, 2.809, 16.911], [0.628, 6.764, 22.049], [5.81, 9.132, 25.168], [5.803, 2.631, 23.587], [0.532, 4.203, 19.365], [7.555, 5.032, 25.605], [8.961, 4.501, 21.75], [2.299, 6.735, 15.826], [0.55, 2.585, 25.546], [9.304, 3.882, 25.18], [3.482, 8.716, 18.933], [5.809, 5.352, 23.786], [4.678, 1.548, 14.076], [7.557, 6.471, 24.075], [0.089, 9.165, 21.597], [1.435, 2.166, 19.453], [2.311, 9.129, 25.168], [0.561, 6.465, 24.073], [5.917, 2.368, 21.178], [7.72, 10.238, 17.491], [2.316, 7.876, 23.583], [7.55, 2.589, 25.548], [4.064, 7.838, 25.541], [9.309, 5.355, 23.793], [2.028, 8.49, 21.617], [4.057, 1.218, 24.068], [1.085, 0.352, 18.587], [7.512, 1.13, 21.936], [2.661, 7.271, 20.234], [7.909, 9.0, 21.225], [0.566, 7.836, 25.54], [8.999, 3.46, 19.024], [2.309, 5.349, 23.783], [9.308, 9.134, 25.173], [9.723, 0.544, 19.572], [4.042, 8.952, 21.814], [0.558, 10.276, 25.599], [5.824, 8.315, 21.336], [5.761, 0.113, 17.876], [3.994, 1.781, 21.796], [2.305, 0.101, 23.779], [0.556, 1.217, 24.073], [2.306, 3.881, 25.176], [2.207, 9.968, 20.048], [5.81, 7.88, 23.583], [2.963, 1.548, 11.992], [0.216, 3.608, 21.357], [10.311, 8.498, 16.08], [8.833, 1.539, 12.241], [8.909, 9.727, 16.041], [0.173, 3.76, 17.283], [9.46, 6.206, 17.176], [3.752, 3.363, 13.725], [7.583, 8.494, 15.424], [0.351, 7.274, 17.892], [8.382, 4.862, 15.18], [4.328, 4.793, 14.944], [9.906, 8.043, 19.23], [1.605, 8.424, 14.983], [8.518, 4.485, 17.347], [6.483, 1.594, 19.206], [3.963, 6.039, 16.292], [2.04, 1.143, 16.982], [3.87, 10.055, 17.504], [9.955, 2.536, 14.463], [1.386, 5.866, 18.495], [5.711, 3.383, 18.001], [3.622, 0.889, 15.723], [0.718, 2.399, 16.035], [5.563, 10.039, 15.713], [2.525, 2.456, 15.006], [4.846, 1.123, 12.071], [9.61, 5.617, 20.19], [9.027, 0.075, 14.388], [0.565, 1.18, 22.019], [1.612, 8.808, 17.797], [8.587, 5.134, 13.449], [5.206, 7.343, 15.659], [4.068, 4.612, 17.651], [8.514, 1.585, 18.3], [7.562, 3.96, 12.421]]}, "structure_after_r2SCAN": {"cell_angstrom": [10.5, 10.5, 31.0], "elements": "O O O O O O Si O O O O Si O Si O O O O O O Si Si O O O Si O O Si Si O O Si O O O Si Si O O O Si O Si O Si O O O O O Si Si Si O O Si Si O Si O Si O Si O O O Si O O O Si O O O Hf O O O Hf Hf Hf O O O Hf Hf O O O O O O O O O O O Hf O O Hf O Hf O Hf O O Hf Hf O O Hf O O Hf Hf Hf O O O O O Hf Hf Hf O O O O O O Hf O O O Hf Hf O O Hf Hf O O O O O O Nb O O Sc O Nb O O O Sc Nb O Nb O O O O Sc Nb Sc O O Sc O O O O Nb O O Sc O", "tags": "100011010110110101000100011010111101001101001011100110001101101100100010121122221211212212122221111112212112212121122112222121111212211211122212111111111111111111111111111111111111", "positions_angstrom": [[10.332, 5.288, 12.868], [0.661, 9.747, 8.37], [6.392, 0.08, 6.106], [7.056, 6.276, 7.995], [6.592, 1.918, 10.958], [6.616, 4.37, 9.899], [3.548, 4.322, 8.617], [3.02, 9.774, 14.692], [1.014, 5.761, 5.748], [1.648, 9.487, 10.907], [5.809, 8.574, 13.224], [2.032, 4.522, 6.046], [2.638, 7.237, 11.201], [6.52, 9.373, 10.134], [0.21, 8.219, 6.252], [8.743, 2.028, 9.621], [8.786, 9.761, 7.095], [3.709, 5.347, 9.838], [6.623, 9.384, 8.52], [3.448, 2.837, 9.265], [7.683, 5.137, 8.926], [6.152, 7.344, 12.218], [4.848, 4.446, 7.648], [6.923, 8.059, 6.17], [3.56, 4.6, 5.395], [10.286, 6.246, 9.738], [4.924, 6.278, 12.04], [0.083, 6.417, 8.159], [1.526, 10.365, 9.59], [8.781, 2.547, 8.12], [6.57, 7.864, 10.746], [6.952, 5.091, 17.943], [9.684, 1.208, 13.444], [2.549, 4.897, 12.262], [0.452, 0.403, 5.992], [0.736, 3.058, 11.998], [10.4, 6.648, 6.549], [6.131, 1.59, 6.673], [0.745, 5.075, 10.343], [10.043, 0.582, 16.645], [1.228, 3.154, 5.598], [0.941, 4.616, 11.882], [7.602, 1.926, 7.232], [0.953, 1.858, 6.559], [0.058, 7.532, 10.658], [5.069, 4.354, 6.041], [8.741, 5.818, 9.954], [5.262, 10.11, 10.766], [4.918, 3.415, 11.861], [2.431, 1.623, 7.168], [10.278, 2.245, 7.613], [1.341, 1.585, 11.732], [8.07, 1.207, 10.811], [3.51, 1.493, 8.36], [5.62, 2.829, 5.721], [5.017, 1.381, 7.826], [5.982, 8.573, 14.865], [6.385, 3.536, 11.271], [8.871, 6.285, 6.062], [3.512, 5.921, 11.33], [0.891, 1.228, 10.2], [7.275, 6.494, 6.404], [7.44, 6.575, 12.881], [1.302, 8.076, 11.572], [2.263, 4.556, 7.658], [8.531, 4.134, 7.988], [7.907, 10.14, 10.586], [10.399, 9.663, 6.925], [6.222, 5.468, 5.649], [3.064, 0.186, 9.169], [1.047, 8.094, 13.13], [7.186, 9.444, 6.985], [4.121, 6.87, 17.804], [4.013, 9.963, 25.18], [2.486, 4.032, 20.131], [9.225, -0.086, 21.072], [9.249, 2.317, 23.179], [7.509, 7.523, 25.135], [7.515, 9.966, 25.183], [5.76, 3.564, 24.763], [3.827, 5.283, 19.254], [7.512, 0.906, 23.658], [0.612, 0.673, 12.865], [5.127, 6.319, 20.414], [4.011, 2.27, 25.13], [9.401, 7.257, 20.787], [4.015, 6.151, 23.657], [9.262, -0.213, 23.369], [5.654, 9.007, 19.126], [4.01, 4.714, 25.188], [7.88, 6.097, 21.521], [2.255, 2.31, 23.178], [0.515, 4.71, 25.193], [9.257, 7.564, 23.177], [5.764, -0.212, 23.366], [5.048, 3.55, 19.605], [4.966, 1.673, 16.761], [7.115, 3.527, 21.382], [2.037, 2.205, 21.054], [7.69, 2.879, 16.812], [0.584, 6.472, 21.61], [5.765, 8.816, 24.755], [5.758, 2.314, 23.175], [0.632, 3.948, 19.106], [7.51, 4.715, 25.192], [8.858, 4.204, 21.099], [2.284, 6.518, 15.551], [0.505, 2.268, 25.133], [9.259, 3.565, 24.767], [3.65, 8.545, 18.822], [5.764, 5.035, 23.373], [4.685, 1.487, 13.913], [7.512, 6.154, 23.663], [0.042, 8.915, 21.308], [1.41, 1.904, 19.108], [2.266, 8.812, 24.756], [0.516, 6.148, 23.66], [5.878, 2.153, 20.873], [7.775, 10.162, 17.232], [2.271, 7.56, 23.171], [7.505, 2.272, 25.136], [4.019, 7.521, 25.128], [9.263, 5.038, 23.38], [1.936, 8.207, 21.244], [4.012, 0.902, 23.655], [1.083, 0.057, 18.266], [7.474, 0.862, 21.533], [2.527, 7.028, 19.806], [7.925, 8.739, 20.84], [0.52, 7.519, 25.127], [8.91, 3.213, 19.144], [2.264, 5.032, 23.37], [9.263, 8.817, 24.76], [9.732, 0.302, 19.212], [4.032, 8.664, 21.153], [0.513, 9.959, 25.186], [5.903, 7.994, 20.98], [5.823, -0.025, 17.671], [3.961, 1.47, 21.432], [2.26, -0.216, 23.367], [0.511, 0.9, 23.66], [2.261, 3.564, 24.763], [2.115, 9.694, 19.733], [5.765, 7.563, 23.171], [2.911, 1.655, 11.943], [0.26, 3.486, 21.093], [10.314, 8.339, 15.892], [8.797, 1.553, 12.161], [8.925, 9.556, 15.814], [-0.064, 3.439, 17.208], [9.63, 6.068, 16.844], [3.707, 3.295, 13.564], [7.558, 8.357, 15.232], [0.558, 7.031, 17.634], [8.204, 4.86, 15.142], [4.435, 4.698, 14.699], [10.126, 7.942, 18.905], [1.698, 8.357, 14.957], [8.544, 4.533, 17.36], [6.544, 1.454, 18.925], [3.987, 5.933, 16.025], [2.023, 0.922, 16.69], [3.885, 10.003, 17.478], [9.86, 2.463, 14.399], [1.557, 5.489, 18.098], [5.78, 3.246, 17.758], [3.653, 0.793, 15.547], [0.722, 2.257, 15.851], [5.568, 9.958, 15.573], [2.524, 2.404, 14.872], [4.784, 1.1, 11.943], [9.609, 5.457, 19.546], [8.966, -0.05, 14.176], [0.522, 0.934, 21.609], [1.764, 8.557, 17.353], [8.486, 5.123, 13.429], [5.153, 7.285, 15.365], [4.165, 4.47, 17.337], [8.608, 1.509, 18.009], [7.513, 3.915, 12.379]]}, "run_times": ["melt and quench of 2 cells with the learned potential PET-MAD, 64 runs (180 atoms): 2,268 to 5,567 s each on 4 vCPUs (AMD EPYC, Intel Xeon).", "r²SCAN relaxation, 128 runs (180 atoms): 93 to 1,139 s each on 16 vCPUs (AMD EPYC, Intel Xeon).", "HSE06 single point, 4 runs (180 atoms): 490 to 1,133 s each on 16 vCPUs (AMD EPYC, Intel Xeon)."]}